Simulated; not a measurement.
{"formula": "AgHgTeI", "space_group": "R3m", "property": "refractive index and optical absorption", "method": {"name": "r²SCAN+rVV10 by independent particles, moved to HSE06's gap, without excitons, local fields, phonons or spin–orbit coupling", "program": "dft", "known_error": "In our test on PbTe, whose gap spin–orbit coupling nearly closes, this method falsely made it a solar cell of 28% efficiency."}, "notes": ["The onsets share the error of HSE06's gap. In our tests on 80 compounds of Cu or Ag, HSE06 missed the measured gap by 0.35 eV on average, and was usually too narrow.", "The remaining notes are on the crystal's structure and ground state.", "r²SCAN+rVV10 puts Cu's and Ag's filled d levels too high, so such a compound's gap is typically 0.6 to 1.1 eV too narrow, and can close.", "With spin–orbit coupling a gap in r²SCAN+rVV10 is usually too narrow, so it needn't be nearer the real one than the gap without."], "caution": "Some of these results are doubtful; see the notes after them.", "structure": {"cell": {"a": 4.625, "c": 22.645}, "sites": [["Ag", "3a", 0, 0, 0], ["Hg", "3a", 0, 0, 0.487], ["Te", "3a", 0, 0, 0.1207], ["I", "3a", 0, 0, 0.621]], "relaxed_in": "r²SCAN+rVV10", "starting_structure": "a calculated one from the Alexandria database"}, "values": {"refractive_index_at_long_wavelengths": 2.97, "electronic_permittivity": 8.8, "refractive_index_at_589_nm": 2.72, "refractive_index_at_589_nm_by_polarisation": {"across c": 2.73, "along c": 2.74}, "birefringence_at_long_wavelengths": 0.573, "birefringence_at_589_nm": 0.017, "abbe_number": null, "onset_of_direct_absorption_at_1_per_μm_eV": 0.69, "onset_above_band_gap_eV": 0.02, "onset_of_direct_absorption_at_10_per_μm_eV": 1.44, "direct_absorption_at_589_nm_per_μm": 12, "efficiency_of_an_ideal_solar_cell_0.5_μm_thick_by_direct_absorption_percent": 22.1}, "ground_state": {"method": "r²SCAN+rVV10", "program": "dft", "energy_above_hull_meV_per_atom": 40, "magnetic_order": "none"}, "notes_on_the_results": {"notes": ["Spin–orbit coupling takes much of HSE06's gap, so this spectrum, which lacks it, may be far from the real one.", "Every transition is moved up by 0.46 eV, which makes the least direct gap 0.68 eV, as in HSE06. That is also its band gap.", "The transition across r²SCAN+rVV10's least direct gap, at Γ, is allowed: its Kane energy 2|p|²/m is 6.19 eV, as a mean over polarisations (9.3 across c and 0.00 along c). That is summed over the 2 transitions within about 0.03 eV of the lowest.", "Some polarisation reaches 1 per μm at 0.68 eV, and at 0.89 eV all of them do, a spread of 0.21 eV. By axis, it is first reached at 0.68 eV across c and 0.89 eV along c.", "Up to 8 eV, the mean ε₂, smoothed by 0.1 eV, has 5 peaks, of which the lowest in energy and the most prominent are 4.1 at 1.5 eV, 6.5 at 3.1 eV, 8.0 at 5.8 eV and 7.7 at 6.9 eV.", "Light of 589 nm lies above the direct gap, so the index there is the real part of a complex one, which we haven't tested and which can change fast with the wavelength. The mean index rises by 0.1285 from 656 to 486 nm, for an Abbe number of 13.4, which doesn't count, since the crystal absorbs at or near those wavelengths.", "Sunlight (AM1.5G) offers 61.1 mA/cm² above the band gap of 0.68 eV, of which a film 500 nm thick on a mirror, with no reflection at its front, absorbs 59.9. With only the radiative loss of a perfect absorber with that gap, a film's efficiency would be 22.1%. That is as uncertain as the absorption near the edge.", "The shift exceeds the gap that it corrects, so the strength of the absorption near the edge is uncertain. If p, d or f levels of Hg, Te and I form a band edge, spin–orbit coupling mixes them, which can shrink the spread between polarisations.", "Spin–orbit coupling, which is left out, narrows the least direct gap by 0.29 eV, and may move the onsets by as much. A solar cell's efficiency could be far from this one.", "Spin–orbit coupling may invert these bands, which would make this spectrum's edge false."]}, "run_times": {"this_property": ["HSE06 single point with band energies, 2 runs (4 atoms, 108 k-points): 15 s (bands at 1 k-point) and 27 s (bands at 3 k-points) on 16 vCPUs (Intel Xeon).", "HSE06 single point (4 atoms, 108 k-points): 12 s on 16 vCPUs (Intel Xeon).", "r²SCAN+rVV10 single point with independent-particle optics (4 atoms, 256 k-points, 61 bands, k·p interpolation between the k-points): 34 s on 4 vCPUs (Intel Xeon).", "r²SCAN+rVV10 single point with independent-particle optics (4 atoms, 256 k-points, 1 k-point for the optics, 7 empty bands): 31 s on 4 vCPUs (Intel Xeon).", "Together these used 19 vCPU-minutes."]}}